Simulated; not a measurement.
{"material": "amorphous Al₇₁Hf₁₈Si₁₁ oxide", "family": "amorphous high-κ oxides", "design": {"base": "Al", "second": "Hf", "second_percent": 18, "third": "Si", "third_percent": 11, "fourth": null, "fourth_percent": 0, "nitrogen": 0}, "nominal_atomic_percent": {"Al": 26.84, "Hf": 6.81, "O": 62.19, "Si": 4.16}, "method": "One cell of this glass, which learned potentials quenched from the melt and DFT then relaxed. One cell's values scatter about the glass's. Springs kept the hot anions from pairing. So fast a quench leaves more disorder than a real glass has, and the composition may really crystallise or unmix. VASP then calculated the cells in r²SCAN+rVV10 at one k-point, without spin. A cell counts as relaxed if no force is over 0.15 eV/Å. A learned potential proposes how the ions follow a strain or a field, and directions in which it slides are pinned. That can leave one cell's modulus a fifth too high. The moduli are Voigt's averages, an upper bound. Neighbours are counted within 1.32 times the cation's usual distance to its three nearest anions, and their means are over the cations. The mean bond length averages each kind of bond's median. The formation energy is from the elements' crystals and molecules, whose runs had their own cutoff and k-meshes, with no correction. The electrons' responses are plain r²SCAN's. The spectrum is of independent electrons on a finer mesh, with the empty bands raised by HSE06's shift. Tauc's line is fitted where α is 30,000 to 200,000 per cm, and no gap is given where it ends well below the cells' lowest transitions. The index is at 633 nm, from ε∞ in a finite field, with that spectrum's dispersion.", "check_against_measurements": {"summary": "Against measurements on dense films and bulk glasses of oxides and oxynitrides, this method's mean error, and its root-mean-square error in a change, were: density 1% low and 5% (45 cases); Young's modulus 18% low and 21% (29 cases); index 1% high and 3% (34 cases); dielectric constant κ 3% low and 37% (76 cases); Tauc gap 13% low and 23% (31 cases, and 1 with no value). Over amorphous materials of all sorts, they were 1% high and 2% for 50 bond lengths, and 1% high and 13% for 53 coordination numbers. No formation energy or thermal conductivity was compared.", "properties": {"density": {"bar": "met", "least_change_taken_as_resolved": "12%"}, "Young's modulus": {"bar": "missed, with an error in a change of 21% (23% among films), against a bar of 11% and 64% for predicting no change", "least_change_taken_as_resolved": "26%"}, "refractive index": {"bar": "missed, with an error in a change of 4.1% among films, against a bar of 3.5% and 19% for predicting no change", "least_change_taken_as_resolved": "7%"}, "dielectric constant κ": {"bar": "missed, with an error in a change of 37% (45% among films), against a bar of 15% and 90% for predicting no change", "least_change_taken_as_resolved": "57%"}, "Tauc gap": {"bar": "missed, with an error in a change of 23%, against a bar of 9% and 39% for predicting no change", "least_change_taken_as_resolved": "26%"}, "mean bond length": {"bar": "missed, with an error in a change of 2.7% among films, against a bar of 2% and 22% for predicting no change", "least_change_taken_as_resolved": "4%"}, "mean coordination number": {"bar": "missed, with an error in a change of 13% (15% among films), against a bar of 10% and 69% for predicting no change", "least_change_taken_as_resolved": "17%"}}}, "atoms_in_the_cell": {"Al": 26, "Hf": 7, "O": 61, "Si": 4}, "density_g_per_cm3": 4.58, "youngs_modulus_gpa": 168.028, "mean_coordination": 4.892, "mean_bond_length_angstrom": 1.865, "formation_energy_ev_per_atom": -3.297, "static_dielectric_constant": 8.931, "refractive_index": 1.75, "tauc_gap_ev": 6.003, "bulk_modulus_gpa": 133.94, "shear_modulus_gpa": 65.081, "electronic_dielectric_constant": 3.009, "hse06_gap_between_levels_at_gamma_ev": 5.39, "failures": [], "structure_from_the_learned_potential": {"cubic_cell_side_angstrom": 10.345, "positions_angstrom": {"Al": [[1.544, 7.115, 5.17], [1.707, 9.185, 2.886], [5.138, 4.627, 8.328], [7.409, 2.558, 2.522], [3.113, 6.728, 2.904], [5.601, 0.379, 5.492], [6.341, 5.535, 3.565], [3.505, 3.186, 6.327], [9.392, 8.628, 6.174], [9.711, 2.983, 0.538], [0.044, 4.422, 5.074], [9.41, 10.263, 1.379], [4.912, 9.226, 2.866], [3.374, 5.806, 0.051], [7.15, 8.123, 2.072], [4.54, 6.31, 5.842], [8.712, 0.8, 8.419], [6.972, 7.815, 5.36], [1.113, 1.208, 5.25], [5.425, 1.539, 7.994], [0.831, 5.235, 2.195], [9.48, 7.204, 3.164], [3.3, 1.289, 3.551], [1.805, 5.26, 7.493], [8.226, 5.615, 1.061], [1.602, 0.823, 0.821]], "Hf": [[0.319, 6.173, 9.873], [1.217, 9.223, 8.088], [1.289, 2.102, 8.513], [7.34, 3.277, 5.682], [8.236, 5.65, 7.712], [6.691, 0.58, 0.315], [4.123, 2.494, 0.641]], "O": [[3.87, 2.925, 2.812], [2.253, 4.93, 3.343], [8.47, 1.677, 6.604], [3.146, 8.536, 7.895], [7.595, 6.304, 2.63], [3.89, 5.534, 7.297], [3.351, 8.475, 2.604], [6.119, 8.154, 3.624], [9.839, 6.445, 1.47], [8.589, 10.281, 10.078], [8.005, 0.998, 1.846], [8.665, 5.453, 9.703], [4.866, 0.027, 7.102], [0.534, 4.278, 0.737], [2.251, 2.465, 10.233], [4.438, 4.379, 10.106], [0.006, 5.546, 7.962], [6.179, 6.103, 8.711], [2.227, 6.242, 1.362], [4.422, 2.99, 7.851], [5.718, 8.694, 8.92], [8.306, 3.759, 1.401], [6.01, 2.24, 1.393], [4.755, 0.255, 3.963], [1.385, 0.794, 6.983], [6.244, 6.082, 5.219], [4.508, 7.079, 0.213], [5.271, 7.98, 6.362], [7.022, 1.27, 8.682], [8.775, 8.743, 2.256], [8.845, 4.612, 5.988], [1.523, 0.285, 9.469], [6.766, 3.849, 3.723], [7.868, 1.788, 4.212], [6.731, 4.175, 7.427], [1.995, 3.52, 7.276], [5.788, 2.001, 6.07], [0.986, 7.676, 3.558], [0.813, 9.656, 1.51], [7.209, 9.898, 5.488], [9.504, 9.749, 7.608], [4.629, 5.547, 2.889], [0.475, 8.022, 9.417], [0.051, 1.571, 1.3], [1.905, 0.183, 3.982], [3.135, 0.873, 1.76], [4.817, 1.146, 9.71], [5.953, 9.397, 1.45], [7.121, 7.223, 0.484], [3.273, 6.997, 4.76], [8.041, 7.495, 6.954], [9.72, 2.311, 9.107], [2.176, 5.707, 9.155], [8.722, 7.755, 4.699], [4.175, 4.37, 5.132], [0.326, 2.732, 4.894], [2.954, 2.011, 5.162], [9.822, 10.288, 5.057], [10.078, 5.378, 3.613], [0.764, 8.139, 6.328], [1.312, 5.509, 5.793]], "Si": [[8.439, 0.71, 5.277], [5.882, 7.291, 9.775], [3.713, 4.305, 3.587], [4.688, 8.83, 7.645]]}}, "structure_relaxed_by_dft": {"cubic_cell_side_angstrom": 10.329, "positions_angstrom": {"Al": [[1.541, 7.098, 5.159], [1.704, 9.164, 2.873], [5.127, 4.626, 8.319], [7.394, 2.553, 2.522], [3.109, 6.719, 2.901], [5.586, 0.383, 5.484], [6.331, 5.525, 3.558], [3.515, 3.167, 6.316], [9.38, 8.612, 6.171], [9.692, 2.974, 0.539], [0.036, 4.412, 5.066], [9.402, 10.245, 1.373], [4.905, 9.216, 2.855], [3.365, 5.807, 0.052], [7.143, 8.112, 2.079], [4.534, 6.304, 5.84], [8.694, 0.797, 8.406], [6.965, 7.806, 5.357], [1.117, 1.209, 5.24], [5.406, 1.535, 7.989], [0.823, 5.227, 2.197], [9.465, 7.197, 3.16], [3.296, 1.287, 3.541], [1.802, 5.246, 7.48], [8.215, 5.605, 1.065], [1.61, 0.823, 0.811]], "Hf": [[0.314, 6.158, 9.861], [1.221, 9.207, 8.074], [1.286, 2.101, 8.497], [7.32, 3.274, 5.678], [8.217, 5.643, 7.703], [6.685, 0.581, 0.307], [4.119, 2.493, 0.64]], "O": [[3.867, 2.916, 2.805], [2.246, 4.917, 3.335], [8.455, 1.682, 6.59], [3.144, 8.505, 7.89], [7.589, 6.297, 2.634], [3.877, 5.53, 7.291], [3.348, 8.461, 2.597], [6.109, 8.143, 3.624], [9.824, 6.44, 1.47], [8.572, 10.254, 10.057], [8.0, 1.006, 1.832], [8.642, 5.441, 9.69], [4.846, 0.032, 7.092], [0.526, 4.271, 0.742], [2.246, 2.469, 10.219], [4.434, 4.384, 10.095], [0.003, 5.52, 7.948], [6.171, 6.103, 8.686], [2.222, 6.232, 1.363], [4.407, 2.986, 7.856], [5.721, 8.697, 8.909], [8.292, 3.754, 1.406], [5.997, 2.239, 1.394], [4.749, 0.259, 3.953], [1.391, 0.787, 6.966], [6.234, 6.07, 5.214], [4.495, 7.082, 0.2], [5.27, 7.967, 6.353], [7.006, 1.271, 8.662], [8.768, 8.735, 2.259], [8.824, 4.605, 5.976], [1.541, 0.289, 9.445], [6.743, 3.838, 3.714], [7.846, 1.784, 4.199], [6.715, 4.163, 7.424], [2.0, 3.506, 7.252], [5.757, 2.008, 6.064], [0.992, 7.655, 3.544], [0.819, 9.639, 1.495], [7.192, 9.887, 5.482], [9.493, 9.741, 7.596], [4.623, 5.541, 2.885], [0.477, 8.01, 9.402], [0.062, 1.567, 1.294], [1.895, 0.181, 3.966], [3.139, 0.868, 1.753], [4.808, 1.134, 9.702], [5.952, 9.381, 1.447], [7.111, 7.213, 0.491], [3.269, 6.984, 4.754], [8.036, 7.49, 6.951], [9.698, 2.307, 9.093], [2.167, 5.683, 9.145], [8.709, 7.746, 4.695], [4.17, 4.363, 5.129], [0.315, 2.723, 4.874], [2.941, 2.008, 5.148], [9.814, 10.267, 5.049], [10.053, 5.374, 3.612], [0.769, 8.123, 6.315], [1.303, 5.495, 5.781]], "Si": [[8.432, 0.709, 5.263], [5.88, 7.289, 9.76], [3.707, 4.294, 3.583], [4.683, 8.818, 7.635]]}}, "run_times": ["melt and quench on the learned potential PET-MAD-S 1.6 (with VASP's single points, to correct its pressure), 6 runs (98 to 103 atoms): 7,301 to 9,605 s each on 4 vCPUs (AMD EPYC).", "r²SCAN+rVV10 relaxation in VASP, 6 runs (98 to 103 atoms): 209 to 285 s each on 16 vCPUs (AMD EPYC, Intel Xeon).", "r²SCAN response to a field in VASP, 4 runs (98 to 103 atoms): 718 to 3,497 s each on 16 vCPUs (AMD EPYC).", "r²SCAN+rVV10 force constants in VASP, 4 runs (98 to 103 atoms): 379 to 793 s each on 16 vCPUs (AMD EPYC).", "r²SCAN+rVV10 elastic constants in VASP, 6 runs (98 to 103 atoms): 538 to 1,050 s each on 16 vCPUs (AMD EPYC, Intel Xeon).", "HSE06 levels in VASP, 4 runs (98 to 103 atoms): 91 to 207 s each on 16 vCPUs (AMD EPYC, Intel Xeon).", "r²SCAN optical spectrum in VASP, 4 runs (98 to 103 atoms): 353 to 605 s each on 16 vCPUs (AMD EPYC, Intel Xeon)."]}